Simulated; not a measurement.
{"formula": "AgSO3", "space_group": "P2_1/c", "property": "refractive index and optical absorption", "method": {"name": "r²SCAN by independent particles, moved to HSE06's gap, without excitons, local fields, phonons or spin–orbit coupling", "program": "dft", "known_error": "In our tests on 54 crystals with direct gaps over 1.2 eV, it missed the refractive index measured below the gap by 3% on average, while Abbe numbers were about a quarter too high, and absorption near the edge was often only half the measured."}, "notes": ["The remaining notes are on the crystal's structure and ground state.", "r²SCAN puts Cu's and Ag's filled d levels too high, so such a compound's gap is typically 0.8 to 1.5 eV too narrow, and can close."], "caution": "Some of these results are doubtful; see the notes after them.", "values": {"refractive_index_at_long_wavelengths": 1.73, "electronic_permittivity": 2.99, "refractive_index_at_589_nm": 1.75, "birefringence_at_long_wavelengths": 0.005, "birefringence_at_589_nm": 0.009, "abbe_number": 45, "onset_of_direct_absorption_at_1_per_μm_eV": 5.05, "onset_above_band_gap_eV": 0.23, "onset_of_direct_absorption_at_10_per_μm_eV": 5.83, "direct_absorption_at_589_nm_per_μm": 0, "efficiency_of_an_ideal_solar_cell_0.5_μm_thick_by_direct_absorption_percent": 0.0}, "structure": {"cell": {"a": 5.707, "b": 6.04, "c": 10.19, "beta": 119.96}, "sites": [["Ag", "4e", 0.1984, 0.1162, 0.2559], ["S", "4e", 0.1527, 0.6215, 0.0663], ["O", "4e", 0.0068, 0.7798, 0.1092], ["O", "4e", 0.2373, 0.7116, 0.9638], ["O", "4e", 0.3629, 0.4958, 0.1937]], "relaxed_in": "r²SCAN", "starting_structure": "a calculated one from the Alexandria database"}, "ground_state": {"method": "r²SCAN", "program": "dft", "energy_above_hull_meV_per_atom": 62, "magnetic_order": "none"}, "notes_on_the_results": {"notes": ["Every transition is moved up by 1.37 eV, which makes the least direct gap 4.86 eV, as in HSE06. The band gap in HSE06 is 4.82 eV, and without phonons nothing is absorbed between the two.", "The transition across r²SCAN's least direct gap, at Γ, is forbidden or nearly so: its Kane energy 2|p|²/m is under 0.01 eV. The first transition at that point whose mean Kane energy is 1 eV or more lies 3.02 eV higher.", "Some polarisation reaches 1 per μm at 5.01 eV, and at 5.26 eV all of them do, a spread of 0.24 eV. The first polarisation lies at 43° from c and the last at 19° from a, 84° apart.", "Up to 12 eV, the mean ε₂, smoothed, has peaks of 3.3 at 9.1 eV, 2.9 at 10.1 eV and 3.3 at 11.6 eV.", "Spin–orbit coupling, which is left out, narrows the band gap by 0.05 eV, and may move the onsets by as much.", "The onsets share the error of HSE06's gap. In our tests on crystals other than halides to which it gave 4 to 6 eV, HSE06 missed 14 measured band gaps by 0.4 eV on average, nearly always too narrow, and 28 edges of absorption by as much, either way."]}, "run_times": {"this_property": ["HSE06 single point with band energies (20 atoms, 24 k-points, bands at 6 k-points): 46 s on 16 vCPUs (AMD EPYC).", "r²SCAN single point with independent-particle optics, 2 runs (20 atoms, 60 k-points): 24 s (1 k-point for the optics, 33 empty bands) and 7.1 min (64 empty bands) on 4 vCPUs (AMD EPYC).", "Together these used 42 vCPU-minutes."]}}